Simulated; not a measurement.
{"formula": "MgCo6As2P2", "space_group": "Amm2", "property": "orbital make-up of the electronic states", "method": {"name": "r²SCAN, with Löwdin's projections of the states", "program": "our DFT code", "known_error": "In our tests on 61 crystals, our DFT code and VASP agreed within 0.05 eV on a centre and 1 point on a share nine times in ten, but another choice of orbitals often changes a share by 10 to 60% of itself, and typically moves a centre by 0.1 eV, or by 0.3 for an early metal's d and 0.7 for a metal's p."}, "notes": ["Our DFT code projects the states on free atoms' orbitals, made orthogonal by Löwdin's method, and our own script averages over energy, so counts and shares are approximate.", "A shell's centre is the mean energy of the middle 80% of its filled states, over all its element's atoms, and its marks are the means around their 10% and 90% points. Its count includes its share of the bonds, so a formally empty shell has one too.", "Energies are from the Fermi level, and states are counted down to −12 eV, or −17 for As 4s, As 4p and P 3p. A shell may have gaps between its marks, so its centre is a mean and needn't be a level. Weight in a distant band can pull a mark far out, and the centre too.", "Densities of states are of both spins, and are converged to about 5%, except beside narrow peaks and in dips. Those at the Fermi level are averaged over about 0.1 eV, so beside a steep edge they take in its tail.", "The rest of the states lies in shells that aren't named, such as most elements' outer s, or in no orbital, as between the atoms. Most metals' empty p shells aren't projected on, so their neighbours' counts and shares take in part of that weight.", "The remaining notes are on the crystal's structure and ground state.", "r²SCAN puts the magnetic metals Cr, Fe and Co too low in energy beside many of their compounds, so one that has been made can seem unstable, most of all where that element is among its competing phases.", "r²SCAN can give a metal moments that are too large, or that the real one lacks, and can choose the wrong order."], "values": {"filled_shells": {"Co 3d": {"electrons_per_atom": 8.0, "centre_eV": -2.11, "lower_mark_eV": -4.6, "upper_mark_eV": -0.8}, "As 4s": {"electrons_per_atom": 1.6, "centre_eV": -12.77, "lower_mark_eV": -14.2, "upper_mark_eV": -7.8}, "As 4p": {"electrons_per_atom": 3.8, "centre_eV": -5.33, "lower_mark_eV": -7.5, "upper_mark_eV": -2.4}, "P 3p": {"electrons_per_atom": 3.8, "centre_eV": -5.18, "lower_mark_eV": -7.4, "upper_mark_eV": -2.3}}, "states_at_the_fermi_level_per_eV_per_atom": 0.43, "mean_states_per_eV_per_atom_in_ranges_from_the_fermi_level": {"−1.5 to 0 eV": 1.15, "−0.3 to 0 eV": 0.47, "0 to 0.3 eV": 0.4, "0 to 1.5 eV": 0.5}, "shares_at_the_fermi_level_percent": {"Co 3d": 77, "P 3p": 9, "As 4p": 8, "As 4s": 1, "the rest": 6}, "states_at_the_fermi_level_per_eV_per_atom_of_its_element": {"Co 3d": 0.6, "As 4s": 0.02, "As 4p": 0.18, "P 3p": 0.21}}, "structure": {"cell": {"a": 3.412, "b": 6.688, "c": 11.555}, "sites": [["Mg", "2a", 0, 0, 0], ["Co", "2a", 0, 0, 0.4688], ["Co", "2b", 0.5, 0, 0.8154], ["Co", "4d", 0, 0.2, 0.2833], ["Co", "4e", 0.5, 0.1992, 0.602], ["As", "2a", 0, 0, 0.6751], ["As", "2b", 0.5, 0, 0.1906], ["P", "4e", 0.5, 0.2223, 0.4155]], "relaxed_in": "r²SCAN", "starting_structure": "a calculated one from the Open Quantum Materials Database"}, "ground_state": {"method": "r²SCAN", "program": "our DFT code", "energy_above_hull_meV_per_atom": 88, "magnetic_order": "ferromagnetic"}, "notes_on_the_results": {"notes": ["Within 1.5 eV of the Fermi level the density of states, per eV and atom and averaged over about 0.1 eV, is highest (2.01) at −1.35 eV. It stays above half of that from −2.08 to −0.78 eV, which reaches beyond those 1.5 eV. Within 1.5 eV of the Fermi level it is lowest (0.39) at +0.95 eV."]}, "run_times": {"this_property": ["Our DFT code, r²SCAN single point with density of states (11 atoms, 360 k-points, 2,736-point k-mesh for the density of states, spin-polarised): 2.5 min on 16 vCPUs (AMD EPYC)."]}}